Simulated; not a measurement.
{"material": "amorphous SiO₂/largely crystalline HfO₂ with an oxide layer of 50% Nb and 50% Sn", "family": "dipole layers between amorphous silica and largely crystalline hafnia", "design": {"dopant": "Sn", "codopant": "Nb", "share": 50}, "added_cations_1e14_per_cm2": {"Nb": 3.63, "Sn": 3.63}, "method": "Learned potentials made this structure. NEP89 quenched the two films, and PET-MAD relaxed them, and then, with every mass set to 25 u, melted the middle of the stack at 5000 K, held it at 3200 K for 4.5 ps, cooled it to 1400 K in 9 ps and then to 100 K, and relaxed it. r²SCAN at 500 eV (PAW, Γ point, dipole correction) then relaxed it for up to 12 steps, towards 0.12 eV/Å. Atoms tagged 0 stayed where the potentials put them, and those tagged 2 moved as one body. The undoped stacks' and crystalline oxides' values were calculated beforehand in the DFT code, with the same PAW files. A threshold shift is the vacuum step of a blank, which is the same stack with a layer of HfO₂, less this stack's.", "check_against_measurements": "This method missed its check: for six elements, differences between mean shifts were 0.32 V off, where 0.25 was allowed and predicting no change gives 0.44. That supports a large change's direction, and not its size. The other quantities are unchecked. No measured shift was compared for Nb. No measured shift was compared for Sn.", "limits": "There is no silicon channel, gate metal or fixed charge, and the layer was put at the interface by hand. The potentials have no explicit long-range electrostatics. PET-MAD's energies favour large dipoles more than r²SCAN's do, so it probably exaggerates differences between layers. The slab's free faces can set its gap. The melt's height is fixed by an assumed volume for each oxide, which the added thickness mostly repeats.", "note": "This is one small glass. Its step scatters from glass to glass by 0.6 to 1.2 V, depending on the layer, so only the mean of many is a prediction. A state's shares are as the DFT code divides it among the atoms, and another division would give other shares.", "zero_of_the_shifts": "The blank only adds HfO₂ to HfO₂, which should shift nothing, yet its vacuum step lies 0.26 ± 0.05 V from that of the stack with no layer, for an unknown cause. So the zero of these shifts is unsure by about that much, and those from the blank were mostly more negative than the measured ones. This layer's mean shift is negative from the blank and positive from the stack with no layer, so the calculation doesn't show which way it moves a threshold.", "threshold_shift_of_all_cells_V": {"mean": -0.095, "standard_error": 0.073, "cells": 119, "mean_from_the_stack_with_no_layer": 0.182}, "r2SCAN": {"vacuum_step_hafnia_less_silica_eV": -1.221, "slab_gap_eV": 3.305, "highest_filled_state_shares": {"O": 0.96, "Si": 0.0, "Hf": 0.04, "Sn": 0.0, "Nb": 0.0}, "lowest_empty_state_shares": {"O": 0.53, "Si": 0.01, "Hf": 0.02, "Sn": 0.35, "Nb": 0.08}, "threshold_shift_V": -0.601, "largest_force_left_eV_per_angstrom": 0.176, "dopants": {"Nb": {"effective_coordination_number": 4.51, "oxygen_bond_angstrom": 1.911, "share_of_its_oxygens_on_Si": 0.26, "share_of_its_oxygens_on_Hf": 0.37}, "Sn": {"effective_coordination_number": 4.97, "oxygen_bond_angstrom": 2.021, "share_of_its_oxygens_on_Si": 0.17, "share_of_its_oxygens_on_Hf": 0.44}}, "Si_O_Si_bridges": 45, "oxygens_on_one_Si": 7, "O_O_bonds": 0}, "structure_from_the_learned_potentials": {"cell_angstrom": [10.5, 10.5, 29.0], "elements": "O O Si O O O O O O Si Si Si Si O O Si O Si O O O Si Si O O Si O O Si O O O O Si O Si Si O O Si O O O O O O O O Si O O O Si O O O O Si Si Si Si O Si Si O O O O O Si O O Hf O O Hf O Hf Hf O O O Hf Hf O O Hf O Hf O Hf O O O Hf O Hf O O O O O Hf O O O O O O O O O O O O O O O O Hf O O Hf Hf O O O Hf O O Hf Hf O O O Hf O O Hf Hf O Hf Hf Hf O O O Sn Nb O O O Sn Sn Nb O Sn O O O O O Nb Nb O O O O O O", "tags": "11001001010010001110111011101010100111100110100101100101011000010011101021212121212121112222221211111221222211121111211111121122221122221221212211111111111111111111111111", "positions_angstrom": [[3.5, 1.985, 12.075], [4.304, 8.442, 9.64], [0.344, 5.976, 5.939], [9.718, 9.804, 5.127], [1.816, 2.454, 9.971], [4.152, 6.838, 7.626], [7.251, 0.693, 5.012], [8.564, 3.251, 11.976], [0.529, 8.757, 7.246], [7.112, 10.337, 11.084], [0.458, 9.596, 8.618], [3.5, 6.407, 6.198], [5.301, 5.23, 11.481], [6.832, 5.11, 6.489], [0.654, 3.058, 7.67], [5.507, 4.121, 6.357], [6.874, 10.273, 9.488], [9.281, 8.566, 10.907], [7.852, 5.36, 8.926], [6.113, 8.684, 7.631], [0.695, 1.844, 12.165], [5.501, 3.084, 9.36], [7.702, 6.24, 10.293], [4.323, 5.068, 5.742], [10.286, 7.267, 11.422], [2.957, 8.951, 10.362], [2.903, 6.632, 16.621], [5.189, 3.599, 7.865], [0.584, 2.115, 8.963], [5.562, 2.706, 5.485], [1.106, 0.632, 14.64], [8.28, 10.356, 7.215], [7.882, 9.07, 11.707], [6.818, 10.139, 7.898], [4.544, 0.043, 5.095], [2.012, 2.546, 11.598], [4.357, 0.994, 11.096], [3.563, 4.654, 14.486], [9.754, 9.531, 9.664], [5.759, 1.071, 5.648], [3.595, 9.379, 7.246], [3.995, 5.819, 12.2], [7.07, 2.833, 9.75], [9.48, 6.137, 6.868], [2.067, 4.037, 12.189], [8.721, 3.647, 7.219], [3.735, 7.748, 5.236], [1.693, 8.884, 9.406], [0.486, 8.895, 5.612], [9.688, 2.437, 9.698], [8.417, 7.58, 9.876], [1.92, 6.02, 6.416], [4.563, 8.34, 8.05], [8.253, 0.967, 11.293], [1.916, 9.595, 5.167], [4.847, 4.134, 10.394], [0.292, 7.362, 5.042], [2.855, 5.096, 13.107], [7.87, 4.49, 12.731], [8.717, 0.44, 5.743], [3.476, 9.358, 5.617], [0.119, 4.393, 5.46], [10.071, 3.192, 6.454], [8.383, 2.426, 10.613], [9.642, 1.796, 5.742], [0.574, 0.648, 8.242], [2.627, 8.192, 11.765], [3.182, 10.458, 10.788], [6.798, 9.553, 16.223], [8.234, 5.179, 7.356], [6.118, 6.36, 10.665], [5.866, 0.78, 7.245], [6.542, 5.996, 22.462], [7.74, 3.316, 18.043], [4.794, 7.11, 22.171], [6.6, 7.063, 18.723], [6.541, 4.623, 23.934], [4.773, 4.375, 19.869], [1.295, 3.333, 23.562], [6.503, 5.774, 20.297], [3.044, 4.624, 23.933], [6.55, 0.476, 20.321], [8.294, 8.583, 23.558], [3.077, 1.856, 18.509], [1.296, 9.838, 21.975], [3.1, 0.511, 20.28], [8.225, 4.382, 19.843], [9.883, 3.185, 19.789], [3.042, 5.996, 22.459], [3.043, 9.873, 23.934], [10.043, 0.75, 22.458], [10.043, 4.626, 23.935], [3.044, 2.183, 23.988], [6.544, 7.433, 23.987], [1.32, 9.669, 19.854], [1.295, 4.587, 21.978], [9.975, 7.004, 18.659], [9.954, 5.69, 20.343], [6.842, 1.955, 15.835], [4.846, 3.008, 18.352], [8.261, 5.804, 18.368], [8.292, 4.588, 21.979], [8.294, 3.332, 23.561], [3.093, 8.494, 19.959], [10.044, 2.184, 23.986], [3.042, 7.432, 23.984], [4.794, 1.861, 22.171], [10.044, 7.436, 23.986], [8.293, 4.311, 14.304], [1.284, 8.302, 18.262], [6.49, 8.473, 20.135], [8.292, 9.837, 21.974], [10.065, 8.484, 20.086], [10.016, 0.501, 20.176], [4.887, 0.449, 18.252], [4.933, 8.304, 18.042], [8.293, 7.112, 22.17], [3.118, 5.75, 20.3], [8.239, 8.266, 18.351], [4.432, 5.63, 15.964], [4.813, 5.759, 18.239], [6.541, 3.227, 20.262], [10.236, 1.758, 18.352], [6.543, 0.747, 22.461], [2.802, 9.379, 16.296], [3.024, 3.259, 20.054], [10.043, 9.876, 23.927], [1.294, 8.583, 23.558], [4.793, 9.834, 21.977], [1.295, 1.864, 22.171], [8.314, 9.655, 19.839], [1.224, 4.308, 19.858], [4.794, 4.585, 21.976], [6.544, 2.183, 23.987], [6.544, 9.874, 23.933], [4.794, 8.58, 23.56], [9.43, 2.168, 16.494], [8.293, 1.864, 22.17], [3.043, 0.747, 22.462], [2.955, 6.938, 18.599], [1.293, 7.113, 22.169], [4.782, 9.648, 19.836], [10.042, 5.998, 22.462], [4.794, 3.332, 23.56], [1.317, 3.01, 18.255], [0.762, 8.494, 14.384], [10.305, 7.175, 16.589], [2.902, 0.66, 15.284], [1.052, 7.763, 12.669], [5.682, 0.294, 11.74], [8.107, 0.621, 18.246], [8.32, 5.694, 11.724], [6.436, 1.819, 18.746], [10.24, 0.555, 13.222], [0.819, 8.659, 16.295], [3.189, 2.077, 16.507], [8.316, 0.419, 16.109], [6.288, 4.711, 16.146], [8.576, 0.402, 14.16], [5.204, 7.388, 15.348], [1.674, 6.168, 13.428], [10.408, 9.454, 12.095], [5.038, 9.062, 16.134], [7.691, 3.536, 16.04], [4.741, 1.699, 9.698], [1.382, 0.517, 18.343], [1.228, 5.797, 18.56], [4.637, 10.354, 14.79], [6.235, 4.518, 12.632], [10.019, 9.917, 16.674]]}, "structure_after_r2SCAN": {"cell_angstrom": [10.5, 10.5, 29.0], "elements": "O O Si O O O O O O Si Si Si Si O O Si O Si O O O Si Si O O Si O O Si O O O O Si O Si Si O O Si O O O O O O O O Si O O O Si O O O O Si Si Si Si O Si Si O O O O O Si O O Hf O O Hf O Hf Hf O O O Hf Hf O O Hf O Hf O Hf O O O Hf O Hf O O O O O Hf O O O O O O O O O O O O O O O O Hf O O Hf Hf O O O Hf O O Hf Hf O O O Hf O O Hf Hf O Hf Hf Hf O O O Sn Nb O O O Sn Sn Nb O Sn O O O O O Nb Nb O O O O O O", "tags": "11001001010010001110111011101010100111100110100101100101011000010011101021212121212121112222221211111221222211121111211111121122221122221221212211111111111111111111111111", "positions_angstrom": [[3.432, 2.052, 12.062], [4.271, 8.471, 9.639], [0.344, 5.976, 5.939], [9.718, 9.804, 5.127], [1.695, 2.454, 10.027], [4.152, 6.838, 7.626], [7.251, 0.693, 5.012], [8.542, 3.39, 11.954], [0.529, 8.757, 7.246], [7.022, 10.426, 11.079], [0.458, 9.596, 8.618], [3.5, 6.407, 6.198], [5.149, 5.31, 11.364], [6.832, 5.11, 6.489], [0.654, 3.058, 7.67], [5.507, 4.121, 6.357], [6.853, 10.368, 9.481], [9.166, 8.658, 10.861], [7.859, 5.407, 8.91], [6.113, 8.684, 7.631], [0.725, 1.874, 12.395], [5.415, 3.136, 9.371], [7.583, 6.354, 10.203], [4.323, 5.068, 5.742], [10.192, 7.419, 11.344], [2.928, 8.994, 10.368], [2.419, 7.128, 16.457], [5.189, 3.599, 7.865], [0.529, 2.111, 8.958], [5.562, 2.706, 5.485], [0.432, 0.617, 14.725], [8.28, 10.356, 7.215], [7.77, 9.158, 11.7], [6.818, 10.139, 7.898], [4.544, 0.043, 5.095], [1.934, 2.599, 11.633], [4.274, 1.059, 11.089], [3.346, 4.969, 14.462], [9.717, 9.585, 9.627], [5.759, 1.071, 5.648], [3.595, 9.379, 7.246], [3.869, 5.929, 12.103], [6.983, 2.944, 9.809], [9.48, 6.137, 6.868], [1.991, 4.105, 12.167], [8.721, 3.647, 7.219], [3.735, 7.748, 5.236], [1.662, 8.867, 9.419], [0.486, 8.895, 5.612], [9.612, 2.442, 9.675], [8.24, 7.729, 9.813], [1.92, 6.02, 6.416], [4.563, 8.34, 8.05], [8.195, 1.069, 11.315], [1.916, 9.595, 5.167], [4.659, 4.199, 10.313], [0.292, 7.362, 5.042], [2.7, 5.263, 13.024], [7.743, 4.645, 12.615], [8.717, 0.44, 5.743], [3.476, 9.358, 5.617], [0.119, 4.393, 5.46], [10.071, 3.192, 6.454], [8.32, 2.539, 10.6], [9.642, 1.796, 5.742], [0.574, 0.648, 8.242], [2.578, 8.346, 11.817], [3.123, 10.532, 10.7], [6.125, 10.2, 16.024], [8.234, 5.179, 7.356], [5.986, 6.407, 10.518], [5.866, 0.78, 7.245], [5.906, 6.789, 22.268], [7.376, 3.889, 17.937], [4.157, 7.902, 21.977], [5.991, 7.799, 18.564], [5.904, 5.416, 23.74], [4.159, 5.11, 19.679], [0.658, 4.125, 23.368], [5.9, 6.537, 20.142], [2.407, 5.416, 23.739], [5.915, 1.264, 20.128], [7.657, 9.375, 23.364], [2.411, 2.585, 18.3], [0.659, 10.63, 21.781], [2.445, 1.289, 20.071], [7.626, 5.136, 19.678], [9.306, 3.971, 19.72], [2.405, 6.789, 22.265], [2.406, 10.666, 23.74], [9.407, 1.542, 22.264], [9.406, 5.418, 23.741], [2.407, 2.975, 23.794], [5.907, 8.225, 23.793], [0.688, 10.415, 19.652], [0.658, 5.38, 21.784], [9.342, 7.751, 18.446], [9.325, 6.484, 20.152], [6.301, 2.556, 15.728], [4.215, 3.764, 18.075], [7.634, 6.509, 18.185], [7.655, 5.38, 21.785], [7.657, 4.125, 23.367], [2.461, 9.263, 19.743], [9.407, 2.977, 23.792], [2.406, 8.224, 23.79], [4.157, 2.654, 21.977], [9.407, 8.228, 23.792], [8.065, 4.662, 14.2], [0.674, 9.007, 18.055], [5.85, 9.245, 19.956], [7.655, 10.63, 21.78], [9.452, 9.261, 19.868], [9.351, 1.28, 20.002], [4.237, 1.214, 18.093], [4.324, 9.001, 17.866], [7.656, 7.904, 21.976], [2.524, 6.525, 20.087], [7.607, 8.978, 18.196], [4.003, 6.123, 15.927], [4.311, 6.45, 18.081], [5.906, 3.989, 19.998], [9.547, 2.544, 18.246], [5.906, 1.539, 22.267], [2.314, 9.967, 16.295], [2.418, 4.019, 19.824], [9.406, 10.668, 23.733], [0.658, 9.375, 23.364], [4.156, 10.627, 21.783], [0.658, 2.656, 21.977], [7.674, 10.396, 19.661], [0.611, 5.071, 19.676], [4.158, 5.378, 21.782], [5.907, 2.975, 23.793], [5.907, 10.666, 23.739], [4.157, 9.373, 23.366], [8.895, 2.709, 16.29], [7.656, 2.656, 21.976], [2.406, 1.539, 22.268], [2.341, 7.672, 18.374], [0.656, 7.905, 21.975], [4.145, 10.404, 19.649], [9.406, 6.79, 22.268], [4.158, 4.124, 23.366], [0.654, 3.751, 18.085], [0.69, 8.613, 14.347], [9.712, 7.83, 16.392], [2.267, 1.154, 15.136], [0.932, 7.957, 12.64], [5.606, 0.373, 11.734], [7.442, 1.272, 18.054], [8.202, 5.842, 11.632], [5.806, 2.548, 18.507], [9.755, 0.766, 13.069], [0.24, 9.325, 16.109], [2.434, 2.661, 16.262], [7.72, 0.968, 15.946], [5.954, 5.331, 16.029], [8.078, 0.87, 14.006], [4.72, 7.874, 15.23], [1.456, 6.277, 13.245], [10.191, 9.608, 12.106], [4.407, 9.571, 15.908], [7.281, 4.08, 15.894], [4.694, 1.74, 9.691], [0.691, 1.252, 18.151], [0.61, 6.539, 18.376], [3.919, 10.791, 14.493], [6.123, 4.562, 12.448], [9.301, 10.412, 16.558]]}, "run_times": ["melt and quench of 2 cells with the learned potential PET-MAD, 64 runs (170 atoms): 2,131 to 8,545 s each on 4 vCPUs (AMD EPYC, Intel Xeon).", "r²SCAN relaxation, 128 runs (170 atoms): 104 to 881 s each on 16 vCPUs (AMD EPYC, Intel Xeon).", "HSE06 single point, 3 runs (170 atoms): 659 to 1,040 s each on 16 vCPUs (AMD EPYC, Intel Xeon)."]}